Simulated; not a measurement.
{"title": "Zn (adatom) + In (top layer) → Zn (top layer) + In (adatom), on InN(10-10), with its path", "sort": "an adatom's exchange into the top layer", "process": "epitaxy on InN from the vapour, or its doping, pretreatment or contamination", "equation": "Zn (adatom) + In (top layer) → Zn (top layer) + In (adatom)", "surface": "InN(10-10): the unreconstructed m-plane. It is clean. Before the step it holds one adatom, in the lowest place that was found outside the top layer. The displaced atom ends wherever the lowest path that was found leaves it, which needn't be its own lowest place.", "series": [{"series": "an adatom's exchange into the top layer, as the dopant changes (its sublattice: cation sites; crystal: InN; face: (10-10); cover: none)", "what_changes": "the dopant", "here": "Zn"}, {"series": "an adatom's exchange into the top layer, as the crystal changes (dopant: Zn; its sublattice: cation sites; face: (10-10); cover: none)", "what_changes": "the crystal", "here": "InN"}, {"series": "an adatom's exchange into the top layer, as the face changes (dopant: Zn; its sublattice: cation sites; crystal: InN; cover: none)", "what_changes": "the face", "here": "(10-10)"}], "method": {"slab": "The slab has 6 atomic layers, and was built at the bulk's r²SCAN+rVV10 lattice constants. Its lowest two layers are held, as is the underside's ending of H. The top's reconstruction and cover were chosen, and weren't tested against others. For this record DFT relaxed all but the 48 held atoms of the slab's 113 (In₄₈ZnN₄₈H₁₆), in a periodic cell of 14.15 by 11.41 Å at 90° (1.61 nm²) that is 22.5 Å high.", "dft": "Plane-wave PAW DFT in our DFT code, with a cutoff of 510 eV (around which the plane waves fade out), a 2×2 mesh of k-points shifted from Γ by 0.5 and 0.5 of a step, Gaussian smearing of 0.02 eV and a dipole correction. Structures were converged on r²SCAN+rVV10's own forces, to 0.03 eV/Å unless a doubt says otherwise, by our optimiser, in which a learned potential only chooses the next point. Each energy is then a single point with a search for lower electronic states, magnetic ones included. The values in HSE06-D3(BJ), rev-vdW-DF2 and RPBE are such single points on r²SCAN+rVV10's structures, and not those methods' own minima or saddles. RPBE has no dispersion term, so can put a state that dispersion binds, as it does a large adsorbed molecule, far too high.", "search": "Paths were searched with the potential PET-MAD (PET-MAD-S 1.6, learned from r²SCAN without spin), with D3(BJ) added. It relaxed 32 chains of images to 8 given ends, and found 31 paths, repeats included. 3 of the lowest paths were then tried in DFT. The record gives one that runs downhill from the gas if there is one, and otherwise the lowest, preferring those without side reactions. Each saddle has a negative curvature in DFT, and was followed down on both sides. A lower path, or another reaction altogether, may exist.", "zero_point_terms": "They are harmonic, from the vibrations of 6 atoms at and around the reacting bonds, with all the others held. Each is for r²SCAN+rVV10's own states, and needn't suit a method whose value is between others.", "warnings": "The optimiser's points go through the program's interface for dynamics, which can warn of a trajectory's energy whenever the search jumps to an unrelated structure. A real change of electronic state at a given structure shows against its single point, and is then listed as a doubt."}, "known_errors": ["This sort of step hasn't been checked against measurements. Where 17 of our saddles' energies from the gas were set against experiments, mostly for small molecules on silicon and metals, r²SCAN+rVV10 was off by 0.38 eV on average (70% of their mean size), and too low in 16. On the same structures the error was 0.30 eV (55%) in rev-vdW-DF2, 0.28 eV (51%) in RPBE.", "In 94 random steps of this kind, a second search with two to four times the tries found a path more than 0.1 eV lower, or one with no barrier, in 6, where barriers averaged 1.0 eV. Six slower ones hadn't ended, and neither search can find a mechanism that wasn't among its routes.", "On our structures, mostly of non-metals, VASP's single points repeated 133 of r²SCAN+rVV10's barriers to 0.008 eV on average (1% of their mean size), and 159 reaction energies to 0.012 eV (1%). A finer k-mesh moved such values by under 0.01 eV on average (under 1%), and by 0.17 eV at most.", "Energies are electronic ones, extrapolated to no smearing, with no zero-point, thermal or entropy terms and no spin–orbit coupling. They hold for this slab and coverage, and the slab's size wasn't varied for this case."], "reacting_bonds": {"site_and_mechanism": "the Zn adatom takes a top In atom's place, and pushes it out onto the surface"}, "outcome": "Two saddles were found on the path.", "values": [{"quantity": "barrier", "definition": "The energy of saddle 1 less that of the surface before the step. It's the path's largest rise from a minimum to a later saddle.", "eV": {"r²SCAN+rVV10": 0.89, "HSE06-D3(BJ)": 0.98, "rev-vdW-DF2": 0.9, "RPBE": 0.88}, "agreement": "The slab's 3 methods with dispersion span 0.09 eV, or 10% of r²SCAN+rVV10's value.", "zero_point_term_to_add_eV": {"r²SCAN+rVV10": -0.03}}, {"quantity": "reverse barrier", "definition": "The energy of saddle 1 less that of the path's end. It's the largest such rise on the way back from the path's end. In HSE06-D3(BJ), another of the path's saddles or minima gives a larger value, which is the one given.", "eV": {"r²SCAN+rVV10": 1.56, "HSE06-D3(BJ)": 1.71, "rev-vdW-DF2": 1.65, "RPBE": 1.69}, "agreement": "The slab's 3 methods with dispersion span 0.15 eV, or 10% of r²SCAN+rVV10's value.", "zero_point_term_to_add_eV": {"r²SCAN+rVV10": -0.03}}, {"quantity": "reaction energy", "definition": "The energy of the path's end less that of the surface before the step. It's negative where the step releases energy. The product is the minimum in which this path ends, and may not be the lowest.", "eV": {"r²SCAN+rVV10": -0.67, "HSE06-D3(BJ)": -0.65, "rev-vdW-DF2": -0.75, "RPBE": -0.81}, "agreement": "The slab's 3 methods with dispersion agree on the sign, and span 0.10 eV, or 15% of r²SCAN+rVV10's value. RPBE, without dispersion, has the same sign as r²SCAN+rVV10.", "zero_point_term_to_add_eV": {"r²SCAN+rVV10": 0.0}}], "rate_constants": {"about": "log₁₀ of rates in s⁻¹ over one saddle at one site, by harmonic transition-state theory. Each takes its method's energies, and r²SCAN+rVV10's quantum vibrations of the atoms that the zero-point terms cover, with those under 50 cm⁻¹ raised to that. The spread is that of the methods with dispersion. It isn't the whole error, since tunnelling, other paths, anharmonic motion and the other atoms' entropy are left out. None is given where a barrier is too low for the theory, or from a molecule that the method binds by under 3kT. They haven't been checked against measurements, and aren't rates of growth or etching.", "tables": [{"of": "From the surface before the step over saddle 1.", "rates": [{"celsius": 400, "log10_per_second": {"r²SCAN+rVV10": 6.2, "HSE06-D3(BJ)": 5.6, "rev-vdW-DF2": 6.2, "RPBE": 6.3}, "spread_in_decades": 0.6}, {"celsius": 550, "log10_per_second": {"r²SCAN+rVV10": 7.4, "HSE06-D3(BJ)": 6.9, "rev-vdW-DF2": 7.4, "RPBE": 7.5}, "spread_in_decades": 0.5}, {"celsius": 700, "log10_per_second": {"r²SCAN+rVV10": 8.3, "HSE06-D3(BJ)": 7.8, "rev-vdW-DF2": 8.3, "RPBE": 8.3}, "spread_in_decades": 0.5}]}, {"of": "Backwards from the path's end over saddle 1. In HSE06-D3(BJ) another saddle or minimum gives a larger rise, so there the step is probably slower.", "rates": [{"celsius": 400, "log10_per_second": {"r²SCAN+rVV10": 0.9, "HSE06-D3(BJ)": 0.4, "rev-vdW-DF2": 0.3, "RPBE": 0.0}, "spread_in_decades": 0.6}, {"celsius": 550, "log10_per_second": {"r²SCAN+rVV10": 3.1, "HSE06-D3(BJ)": 2.6, "rev-vdW-DF2": 2.5, "RPBE": 2.3}, "spread_in_decades": 0.6}, {"celsius": 700, "log10_per_second": {"r²SCAN+rVV10": 4.5, "HSE06-D3(BJ)": 4.2, "rev-vdW-DF2": 4.1, "RPBE": 3.8}, "spread_in_decades": 0.4}]}]}, "notes": ["Where two minima follow each other on the path, the saddle between them wasn't located. They can differ in conformation or in bonding."], "states": {"about": "All of these are r²SCAN+rVV10's, unless a key names another method. An atom's number is its place in the cell, and a bonded neighbour is any atom within about 1.3 times the sum of the covalent radii, which at a saddle can be a mere contact. Energies count from the surface before the step, with any arriving gas far away. An imaginary wavenumber is from DFT's curvature along a direction that the optimiser's model gave, so its size is a lower limit. A slab's gap and edges are those of the whole thin slab at its k-points, surface states and underside included, so they aren't the material's own. Those points omit Γ, so they can overstate even the slab's gap, and serve only to compare states. The dipole is the whole cell's, and is positive where its positive end is on top.", "in_order": [{"state": "the surface before the step", "is": "a minimum", "energy_eV": 0.0, "bonded_neighbours_Å": {"In2": "N6 2.07, N23 2.24, N22 2.24, Zn113 2.59", "Zn113": "N14 1.92, In2 2.59, In19 3.07, In18 3.07"}, "bader_charges_e": {"In2": 1.21, "Zn113": 0.38}, "gap_eV": {"r²SCAN+rVV10": 0.97, "HSE06-D3(BJ)": 1.5}, "band_edges_from_the_vacuum_eV": {"r²SCAN+rVV10": {"highest_filled": -4.99, "lowest_empty": -4.02}, "HSE06-D3(BJ)": {"highest_filled": -5.2, "lowest_empty": -3.7}}, "dipole_e_Å": 0.66}, {"state": "the path's start", "is": "a minimum", "energy_eV": 0.0}, {"state": "saddle 1", "is": "a saddle", "energy_eV": 0.89, "imaginary_wavenumber_per_cm": 77, "bonded_neighbours_Å": {"In2": "N6 2.02, Zn113 2.42, In27 3.29, In26 3.29", "Zn113": "N14 1.92, N22 2.39, N23 2.40, In2 2.42"}, "bader_charges_e": {"In2": 0.81, "Zn113": 0.77}, "gap_eV": {"r²SCAN+rVV10": 1.17, "HSE06-D3(BJ)": 1.67}, "dipole_e_Å": 0.65, "other_bonds_since_the_reactants": "N22–Zn113 and N23–Zn113 formed, and In2–N22 and In2–N23 parted"}, {"state": "intermediate 1", "is": "a minimum", "energy_eV": 0.19, "other_bonds_since_the_reactants": "N6–In10, N22–Zn113 and N23–Zn113 formed, and In2–N22, In2–N23 and N14–Zn113 parted"}, {"state": "saddle 2", "is": "a saddle", "energy_eV": 0.28, "imaginary_wavenumber_per_cm": 123, "bonded_neighbours_Å": {"In2": "N6 2.09, Zn113 3.27", "Zn113": "N22 1.86, N23 1.86, In2 3.27"}, "bader_charges_e": {"In2": 0.58, "Zn113": 0.92}, "gap_eV": {"r²SCAN+rVV10": 1.09, "HSE06-D3(BJ)": 1.73}, "dipole_e_Å": 0.62, "other_bonds_since_the_reactants": "N22–Zn113 and N23–Zn113 formed, and In2–N22, In2–N23, In2–Zn113 and N14–Zn113 parted"}, {"state": "intermediate 2", "is": "a minimum", "energy_eV": -0.63, "bonded_neighbours_Å": {"In2": "N6 2.12, In27 3.50, In26 3.55", "Zn113": "N22 1.96, N23 1.96, N6 1.97"}, "bader_charges_e": {"In2": 0.6, "Zn113": 1.05}, "gap_eV": {"r²SCAN+rVV10": 1.21, "HSE06-D3(BJ)": 1.83}, "dipole_e_Å": 0.67, "other_bonds_since_the_reactants": "N6–Zn113, N22–Zn113 and N23–Zn113 formed, and In2–N22, In2–N23, In2–Zn113 and N14–Zn113 parted"}, {"state": "the path's end", "is": "a minimum", "energy_eV": -0.67, "bonded_neighbours_Å": {"In2": "N6 2.25, N7 2.62", "Zn113": "N6 1.96, N22 1.97, N23 1.98"}, "bader_charges_e": {"In2": 0.62, "Zn113": 1.04}, "gap_eV": {"r²SCAN+rVV10": 1.06, "HSE06-D3(BJ)": 1.56}, "dipole_e_Å": 0.56, "other_bonds_since_the_reactants": "In2–N7, N6–Zn113, N22–Zn113 and N23–Zn113 formed, and In2–N22, In2–N23, In2–Zn113 and N14–Zn113 parted"}]}, "structures": {"about": "Positions in Å of the reacting groups and the atoms that hold them, with the vacuum along +z. The slab is periodic in its plane, so two bonded atoms may be printed a cell apart. The minima and saddles are r²SCAN+rVV10's.", "the path's start": "In2 5.31 2.94 14.98; N6 5.31 5.00 14.83; N7 8.84 5.01 14.82; N14 5.31 -0.72 14.86; In18 3.50 0.00 13.81; In19 7.12 0.00 13.81; N22 3.58 2.14 13.79; N23 7.03 2.14 13.79; In26 3.56 5.62 13.88; In27 7.06 5.63 13.88; Zn113 5.31 0.66 16.20", "saddle 1": "In2 5.31 3.59 15.60; N6 5.31 5.50 14.95; N7 8.82 5.00 14.81; N14 5.30 -0.62 14.70; In18 3.41 -0.05 13.72; In19 7.20 -0.04 13.72; N22 3.64 2.11 13.89; N23 6.97 2.11 13.89; In26 3.53 5.73 13.85; In27 7.09 5.73 13.85; Zn113 5.30 1.18 15.35", "saddle 2": "In2 5.36 4.66 16.76; N6 5.31 5.67 14.94; N7 8.82 4.98 14.86; N14 5.31 -0.94 14.75; In18 3.57 -0.12 13.90; In19 7.04 -0.12 13.90; N22 3.56 2.09 13.80; N23 7.05 2.09 13.80; In26 3.49 5.67 13.83; In27 7.12 5.67 13.83; Zn113 5.31 2.53 14.28", "the path's end": "In2 6.75 5.06 16.64; N6 5.43 4.91 14.83; N7 8.70 5.01 14.90; N14 5.31 -0.71 14.83; In18 3.56 0.02 13.90; In19 7.04 0.01 13.88; N22 3.62 2.17 13.80; N23 6.99 2.16 13.76; In26 3.59 5.62 13.94; In27 7.06 5.67 13.66; Zn113 5.31 3.01 14.35"}, "run_times": ["relaxations with the learned potential PET-MAD and D3(BJ), 5 runs (113 atoms): 32 to 97 s each on 8 vCPUs (AMD EPYC, Intel Xeon).", "r²SCAN+rVV10 relaxation in our DFT code, with the learned potential PET-MAD choosing the steps, 5 runs (113 atoms): 62 to 179 s each on 16 vCPUs (AMD EPYC, Intel Xeon).", "r²SCAN+rVV10 single point in our DFT code, with a search for lower electronic states, 11 runs (113 atoms): 142 to 343 s each on 16 vCPUs (AMD EPYC, Intel Xeon).", "search for the step's paths with the learned potential PET-MAD and D3(BJ) (113 atoms): 6,437 s on 16 vCPUs (AMD EPYC).", "r²SCAN+rVV10 search for saddles and their ends in our DFT code, with the learned potential PET-MAD choosing the steps (113 atoms): 1,635 s on 16 vCPUs (AMD EPYC).", "rev-vdW-DF2 single point in our DFT code, with a search for lower electronic states (113 atoms): 401 s on 16 vCPUs (Intel Xeon).", "RPBE single point in our DFT code, with a search for lower electronic states (113 atoms): 82 s on 16 vCPUs (AMD EPYC).", "HSE06-D3(BJ) single point in our DFT code, with a search for lower electronic states (113 atoms): 21 s on one H200.", "rev-vdW-DF2 single points on 4 structures in our DFT code, with a search for lower electronic states (113 atoms): 738 s on 16 vCPUs (AMD EPYC).", "RPBE single points on 4 structures in our DFT code, with a search for lower electronic states (113 atoms): 299 s on 16 vCPUs (AMD EPYC).", "HSE06-D3(BJ) single points on 4 structures in our DFT code, with a search for lower electronic states (113 atoms): 85 s on one H200.", "r²SCAN+rVV10 force constants by finite differences in our DFT code, 5 runs (113 atoms): 475 to 1,360 s each on 16 vCPUs (AMD EPYC, Intel Xeon)."]}